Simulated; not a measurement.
{"formula": "K4Ce3InS8", "space_group": "R-3m", "property": "a calculation that gave no result", "of": {"calculation": "magnetocrystalline anisotropy", "settings": {"functional": "r2SCAN", "self-consistent": false}}, "method": {"name": "magnetocrystalline anisotropy, for the crystal as relaxed in r²SCAN+rVV10", "program": "dft"}, "notes": ["The remaining notes are on the crystal's structure and ground state.", "r²SCAN leaves the 4f electron of trivalent Ce at the Fermi level, which can make an insulator a metal. A partly filled 4f shell has several states in r²SCAN, and a calculation can end in one that is up to 0.1 eV per atom above the lowest.", "r²SCAN+rVV10 can give a metal moments that are too large, or that the real one lacks, and can choose the wrong order."], "caution": "The crystal's structure or ground state is in some doubt; see the notes after the results.", "structure": {"cell": {"a": 8.269, "c": 21.849}, "sites": [["K", "3a", 0, 0, 0], ["K", "9e", 0.5, 0, 0], ["Ce", "9d", 0.5, 0, 0.5], ["In", "3b", 0, 0, 0.5], ["S", "6c", 0, 0, 0.2373], ["S", "18h", 0.1732, 0.8268, 0.0979]], "relaxed_in": "r²SCAN+rVV10", "starting_structure": "a calculated one from the Alexandria database"}, "ground_state": {"method": "r²SCAN+rVV10", "program": "dft", "energy_above_hull_meV_per_atom": 39, "magnetic_order": "ferromagnetic", "kind_of_order_is_decided_in_this_method": false}, "notes_on_the_results": {"notes": ["The anisotropy is not settled, since the spins' response to spin–orbit coupling could not be solved.", "The remaining notes are on the crystal's structure and ground state.", "The magnetic order is undecided, since the lowest states are too close to rank with confidence."]}, "run_times": {"this_calculation": ["r²SCAN single point with force-theorem magnetic anisotropy, stopped by an error (16 atoms, 108 k-points, spin-polarised): 5.8 min on 16 vCPUs (Intel Xeon)."]}}